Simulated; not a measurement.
{"formula": "Rh3Zn2Ga", "space_group": "P-3m1", "property": "optical response and colour of a metal", "method": {"name": "r²SCAN", "program": "dft", "known_error": "In our tests on 21 metals, its reflectance near 633 nm missed the measured one by 4 percentage points in the median, but by 19 to 28 in copper, TiN and AuAl₂, and in an earlier test by 38 in VN."}, "notes": ["The spectrum is that of independent particles, without local fields or spin–orbit coupling. The free electrons' damping isn't calculated, but taken as 0.1 eV. The transitions between bands are smeared by 0.1 eV, and their lifetimes, which would smooth peaks and dips, are left out.", "A reflectance is a flat surface's at normal incidence, and the colour is that of its mirror reflection in daylight. They and ε are means over polarisations. The film is free-standing and has that mean ε, and the sunlight is AM1.5G. The sphere is far smaller than the wavelength, and a value for a range is a mean over photon energy.", "The lowest plasmon is taken as the first energy at which ε₁ rises through zero with an ε₂ under 2, or under 5 if that zero is sharp. The strongest peak of energy loss can lie far higher. Over 8 eV ε₁ often grazes zero, so the plasmon can be many eV wide, and another zero could have counted. Its energy hasn't been tested against measurement."], "structure": {"cell": {"a": 4.225, "c": 10.346}, "sites": [["Rh", "2c", 0, 0, 0.2473], ["Rh", "2d", "1/3", "2/3", 0.0832], ["Rh", "2d", "1/3", "2/3", 0.5864], ["Zn", "1a", 0, 0, 0], ["Zn", "1b", 0, 0, 0.5], ["Zn", "2d", "1/3", "2/3", 0.3373], ["Ga", "2d", "1/3", "2/3", 0.8332]], "relaxed_in": "r²SCAN", "starting_structure": "a guess, made by putting other elements into another crystal's structure, and relaxing or resizing it with learned potentials"}, "values": {"unscreened_plasma_energy_of_free_electrons_eV": 6.23, "least_unscreened_plasma_energy_over_polarisations_eV": 5.95, "polarisation_of_plasmon_and_onset": "none, as they are those of the mean ε", "lowest_plasmon_eV": 14.42, "interband_onset_eV": null, "reflectance_percent": {"450 nm": 50, "550 nm": 49, "633 nm": 48, "650 nm": 49}, "permittivity_at_633_nm": {"ε1": 0.41, "ε2": 15}, "interband_ε2": {"0.5 eV": 24, "0.75 eV": 15, "1 eV": 13, "1.25 eV": 12, "1.5 eV": 12, "2 eV": 14, "3 eV": 11, "5 eV": 3.9}, "colour_CIELAB": {"L*": 76, "a*": -1, "b*": -1, "C*": 2}, "sunlight_absorbed_by_an_opaque_piece_percent": 40, "daylight_through_a_10_nm_film_percent": 28, "width_of_hyperbolic_range_eV": 0.0, "absorption_of_a_small_sphere_in_water_um2_per_um3": {"400 to 700 nm": 18, "700 to 1350 nm": 8.2}, "mean_interband_ε2_from_800_to_2500_nm": 14}, "ground_state": {"method": "r²SCAN", "program": "dft", "energy_above_hull_meV_per_atom": 0, "magnetic_order": "none"}, "notes_on_the_results": {"notes": ["The free electrons' plasma energy is 6.23 eV (6.4 across c and 5.9 along c). The mean ε₁ first rises through zero at 1.83 eV, but with an ε₂ of 15 that is too damped to count as a plasmon. The lowest zero that is sharp, or has little loss, is the plasmon at 14.42 eV.", "Up to 8 eV, the mean ε₂ of the transitions between bands has local peaks of 16 at 2.3 eV and 9.4 at 5.9 eV. It is already over 1 at 0.3 eV, the lowest energy that is looked at, so no onset is given. A clear window, in which it stays under 1 just above the plasmon, is looked for only where the plasmon lies under 5 eV.", "Between 0.5 and 5 eV, a small sphere of it in water absorbs with its most prominent peak at 4.56 eV, where its cross-section for each volume is 71 μm² per μm³ and ε is −0.46 + 5.0i. The sphere's plasmon needs ε₁ near −3.5 and a small ε₂."]}, "run_times": {"this_property": ["r²SCAN single point with independent-particle optics (12 atoms, 450 k-points, 171 bands, k·p interpolation between the k-points): 5.1 min on 4 vCPUs (Intel Xeon)."]}}